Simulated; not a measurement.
{"formula": "Ba2TiGe2O8", "space_group": "P4bm", "property": "surface energy and band edges", "of": {"face": "(2 0 1)", "terminations": ["O (out of GeO2), with O at 1.50 Å beneath it as cut", "O, with O at 0.40 Å, GeO (out of GeO2) at 1.03 Å and Ba at 1.34 Å beneath it as cut"]}, "method": {"name": "r²SCAN on a slab", "program": "dft"}, "notes": ["The cut isn't flat, but goes round some atoms.", "The cut breaks 13.2 Ba–O (2.72 to 3.05 Å) and 3.3 Ti–O (1.97 Å) bonds per nm², besides 3.3 Ba–O (3.50 Å) contacts, for the two new faces together.", "The slab's two sides differ, so its energy and stress are their means, and any pair of numbers is in the order of the terminations.", "The slab is bare and stoichiometric. A learned potential (PET-OMat) chose its cut.", "The remaining notes are on the crystal's structure and ground state.", "A measured crystal that otherwise matches it is reported with a distortion to a lower symmetry, which the calculated one lacks.", "In a wide-gap oxide of Ti, V, Nb, Ta, Mo or W, the gap in r²SCAN is typically 0 to 15% below the measured edge of absorption, by our tests."], "caution": "Some of these results are doubtful; see the notes after them.", "structure": {"cell": {"a": 8.762, "c": 5.365}, "sites": [["Ba", "4c", 0.172, 0.672, 0], ["Ti", "2a", 0, 0, 0.4425], ["Ge", "4c", 0.3681, 0.8681, 0.4784], ["O", "2a", 0, 0, 0.7568], ["O", "2b", 0.5, 0, 0.3414], ["O", "4c", 0.3729, 0.8729, 0.7972], ["O", "8d", 0.0806, 0.1985, 0.3296]], "relaxed_in": "r²SCAN", "starting_structure": "a measured one from the Crystallography Open Database", "slab": {"atoms": 156, "thickness_A": 20.4, "surface_cell": {"a": 8.76, "b": 13.85, "gamma": 90.0}}}, "values": {"mean_surface_energy_J_per_m2": null, "ionisation_energy_eV": null, "electron_affinity_eV": null}, "ground_state": {"method": "r²SCAN", "program": "dft", "energy_above_hull_meV_per_atom": 9, "magnetic_order": "none"}, "notes_on_the_results": {"notes": ["Those differ slightly, which adds to the error of any difference between the runs, and can by itself fail a check.", "As cut, the slab has an electric field inside, from a polar cut or from charge that passes between its sides, and it wasn't relaxed. Another termination of this face needn't have one. Such a field tilts a slab's levels, and makes its energy depend on its thickness. So its figures are unreliable, and none is given as a value.", "The remaining notes are on the crystal's structure and ground state.", "The crystal's relaxation began in space group Cmm2 with 26 atoms in the primitive cell, and ended within 0.03 Å of the higher symmetry of space group P4bm."], "on_the_method": {"known_error": "None applies, since it gives no value."}}, "run_times": {"this_property": ["The learned potential PET-OMat, first guess at the structure, which DFT may not use (26 atoms): 11 s on 4 vCPUs (AMD EPYC).", "The learned potential PET-OMat, screening and relaxations of candidate slabs, 5 runs: from 3.9 min (at most 128 atoms, 1 face) to 22 min (at most 128 atoms, 11 faces) on 16 vCPUs (AMD EPYC), summing to 56 min.", "r²SCAN single point, 13 runs: from 24 s (52 atoms, 8 k-points, cell with vacuum) to 9.9 min (156 atoms, 28 k-points, cell with vacuum) on 16 vCPUs (AMD EPYC), summing to 25 min.", "r²SCAN single point, 6 runs: from 27 s (26 atoms, 45 k-points) to 49 s (52 atoms, 16 k-points) on 4 vCPUs (AMD EPYC), summing to 3.5 min.", "r²SCAN relaxation in a fixed cell, 6 runs (cell with vacuum): from 29 s (52 atoms, 6 k-points, 7 steps) to 4.9 min (156 atoms, 4 k-points, 13 steps) on 16 vCPUs (AMD EPYC), summing to 9.7 min.", "r²SCAN single point with band energies, 3 runs (cell with vacuum): from 1.8 min (78 atoms, 8 k-points, bands at 18 k-points) to 4.1 min (156 atoms, 4 k-points, bands at 12 k-points) on 16 vCPUs (AMD EPYC), summing to 8.6 min.", "r²SCAN single point with band energies (26 atoms, 16 k-points, bands at 1 k-point): 17 s on 4 vCPUs (AMD EPYC).", "HSE06 single point with band energies (26 atoms, 16 k-points, bands at 5 k-points): 52 s on 16 vCPUs (AMD EPYC).", "HSE06 single point, 2 runs (cell with vacuum): 66 s (52 atoms, 3 k-points) and 2.5 min (104 atoms, 2 k-points) on 16 vCPUs (AMD EPYC).", "r²SCAN single point, 2 runs (78 atoms, cell with vacuum): 3.1 min (9 k-points) and 21 min (49 k-points) on 16 vCPUs (AMD EPYC).", "Together these used 34 vCPU-hours.", "These runs were for 5 cuts of its faces together."]}}